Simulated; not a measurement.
{"formula": "IrPtSn2", "space_group": "P-3m1", "property": "Mössbauer parameters", "of": {"nucleus": "119Sn"}, "method": {"name": "r²SCAN", "program": "dft", "known_error": "In our tests its isomer shifts missed 27 measured ones by 0.12 mm/s on average, and its splittings were typically a quarter off, and too large for tin(II)."}, "notes": ["The parameters are for atoms at rest. Velocities are for the γ ray of 23.87 keV. The splitting has the sign of eQVzz, for the excited level's tabulated quadrupole moment Q of −132 mb (Stone, IAEA, INDC(NDS)-0833, 2021).", "The isomer shift is against CaSnO₃ or SnO₂, from the density at the nucleus by a straight line that is fitted to the measured shifts of 27 sites. How well it ranks similar crystals hasn't been tested.", "Spin–orbit coupling is left out, which can move the gradients at and beside Ir, Pt and Sn. In our tests it moved some heavy elements' by next to nothing, and Bi's in Bi₂Se₃ by over half."], "values": {"sites": {"Sn": {"isomer_shift_mm_per_s": 1.66, "quadrupole_splitting_mm_per_s": -0.56, "Vzz_1e21_V_per_m2": 6.8, "asymmetry": 0, "Vzz_axis": "along c"}}}, "structure": {"cell": {"a": 4.062, "c": 5.556}, "sites": [["Ir", "1a", 0, 0, 0], ["Pt", "1b", 0, 0, 0.5], ["Sn", "2d", "1/3", "2/3", 0.2408]], "relaxed_in": "r²SCAN", "starting_structure": "a calculated one from the Open Quantum Materials Database"}, "ground_state": {"method": "r²SCAN", "program": "dft", "energy_above_hull_meV_per_atom": 0, "magnetic_order": "none"}, "notes_on_the_results": {"notes": ["By Löwdin's projections, Sn's valence shell holds 1.46 s and 2.55 p electrons, of which the p orbital along the axis of Vzz holds 0.81 electrons, and the two across it 0.87 each on average. These counts move charge from anions to cations, so they compare only between sites with like neighbours, and to about 0.03 electron. In our tests an imbalance of under 0.2 electron followed the gradient poorly. In a few test crystals an s electron was worth about +3.6 mm/s of shift, and a p electron −0.4."]}, "run_times": {"this_property": ["r²SCAN single point with electric field gradients, 2 runs (4 atoms): 11 s (6,000 k-points) and 23 s (15,360 k-points) on 16 vCPUs (AMD EPYC).", "r²SCAN single point (4 atoms, 3,072 k-points): 24 s on 4 vCPUs (AMD EPYC).", "Together these used 11 vCPU-minutes."]}}